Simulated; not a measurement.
{"formula": "Cu2GaAlSe4", "space_group": "I-4", "property": "surface energy and band edges", "of": {"face": "(1 0 1)", "terminations": ["Se, with Ga at 0.62 Å, Se at 1.25 Å and Al at 1.87 Å beneath it as cut", "Cu, with Se at 0.64 Å, Cu at 1.25 Å, Se at 1.87 Å and Al at 2.50 Å beneath it as cut"]}, "method": {"name": "r²SCAN on a slab, with HSE06 for the band edges that are marked so", "program": "dft", "known_error": "In our tests on ten faces, ionisation energies were on average 0.4 eV off in HSE06 and 0.8 in r²SCAN, and up to 1.1 and 1.7 too low (MgO), and seven faces' affinities 0.3 and 0.4 eV off on average, and up to 0.9 and 1.2; the surface energy is untested."}, "notes": ["The cut breaks 8.6 Cu–Se (2.41 Å) and 2.9 Ga–Se (2.43 Å) bonds per nm², for the two new faces together.", "The slab's two sides differ, so its energy and stress are their means, and any pair of numbers is in the order of the terminations.", "The slab is bare and stoichiometric. A learned potential (PET-OMat) chose its cut and starting positions, from which r²SCAN relaxed it, with its middle held. A reconstruction may have been missed.", "The remaining notes are on the crystal's structure and ground state.", "r²SCAN puts Cu's and Ag's filled d levels too high, so such a compound's gap is typically 0.6 to 1.1 eV too narrow, and can close."], "caution": "Some of these results are doubtful; see the notes after them.", "values": {"mean_surface_energy_J_per_m2": 0.45, "ionisation_energy_eV": [5.22, 5.11], "electron_affinity_eV": [4.24, 4.13], "ionisation_energy_hse06_eV": [5.79, 5.71], "electron_affinity_hse06_eV": [4.01, 3.93], "mean_tensile_surface_stress_averaged_over_directions_N_per_m": 0.1, "outer_atoms_move_out_from_slab_middle_A": [{"Se": -0.04}, {"Cu": -0.98}]}, "structure": {"cell": {"a": 5.603, "c": 11.068}, "sites": [["Cu", "2a", 0, 0, 0], ["Cu", "2c", 0, 0.5, 0.25], ["Ga", "2b", 0, 0, 0.5], ["Al", "2d", 0, 0.5, 0.75], ["Se", "8g", 0.2483, 0.2494, 0.8741]], "relaxed_in": "r²SCAN", "starting_structure": "a calculated one from the Materials Project", "slab": {"atoms": 40, "thickness_A": 25.0, "surface_cell": {"a": 5.6, "b": 6.81, "gamma": 114.3}}}, "ground_state": {"method": "r²SCAN", "program": "dft", "energy_above_hull_meV_per_atom": 1, "magnetic_order": "none"}, "notes_on_the_results": {"notes": ["Relaxing forms new Cu–Cu bonds of 2.67 Å.", "It moves Cu atoms by up to 1.2 Å, so the values are of a face that has rearranged, and may no longer end as it was cut.", "Another cut of this face gives 0.5 J/m², as the mean of its two sides."]}, "run_times": {"this_property": ["The learned potential PET-OMat, first guess at the structure, which DFT may not use (8 atoms): 8 s on 4 vCPUs (Intel Xeon).", "The learned potential PET-OMat, screening and relaxations of candidate slabs, 3 runs (at most 128 atoms): from 31 s (1 face) to 3.5 min (14 faces) on 16 vCPUs (Intel Xeon), summing to 5.6 min.", "r²SCAN single point, 16 runs: from 31 s (24 atoms, 25 k-points, cell with vacuum) to 1.9 min (64 atoms, 16 k-points, cell with vacuum) on 16 vCPUs (AMD EPYC), summing to 16 min.", "r²SCAN single point, 5 runs: from 23 s (8 atoms, 225 k-points) to 40 s (24 atoms, 9 k-points, cell with vacuum) on 4 vCPUs (AMD EPYC), summing to 2.6 min.", "r²SCAN relaxation in a fixed cell, 8 runs (cell with vacuum): from 28 s (24 atoms, 16 k-points, 4 steps) to 2.0 min (64 atoms, 9 k-points, 6 steps) on 16 vCPUs (AMD EPYC), summing to 7.9 min.", "r²SCAN single point with band energies, 4 runs (cell with vacuum): from 83 s (40 atoms, 25 k-points, bands at 20 k-points) to 3.4 min (64 atoms, 16 k-points, bands at 20 k-points) on 16 vCPUs (AMD EPYC), summing to 8.4 min.", "r²SCAN single point with band energies (8 atoms, 5×5×5 k-mesh, bands at 1 k-point): 9 s on 4 vCPUs (AMD EPYC).", "HSE06 single point with band energies (8 atoms, 5×5×5 k-mesh, bands at 1 k-point): 43 s on 16 vCPUs (AMD EPYC).", "HSE06 single point, 3 runs (24 atoms, 9 k-points, cell with vacuum): 9.6 to 11 min each on 16 vCPUs (AMD EPYC), summing to 30 min.", "HSE06 single point (48 atoms, 9 k-points, cell with vacuum): 38 min on 32 vCPUs (AMD EPYC).", "Together these used 39 vCPU-hours.", "These runs were for 4 cuts of its faces together."]}}